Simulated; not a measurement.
{"formula": "Ag2Zn2F7", "space_group": "Fd-3m", "property": "surface energy and work function", "of": {"face": "(1 0 0)", "terminations": ["Ag (out of Ag2Zn2), with 4 F (out of 5 F) at 1.30 Å and F at 1.75 Å beneath it as cut", "F (out of 5 F), with F at 0.46 Å, AgZn2 (out of Ag2Zn2) at 1.30 Å and F at 2.13 Å beneath it as cut"]}, "method": {"name": "r²SCAN on a slab", "program": "dft", "known_error": "In our r²SCAN tests on four faces of Fe and Ni, work functions were 0.25 to 1.0 eV too low, and Fe's mean surface energy matched measurement; other magnets' are untested."}, "notes": ["The slab was started in the crystal's magnetic order, and no other was tried at the face.", "The surface stress is rough: in our test on one face of a metal, it went from 0.8 to 1.9 N/m with the mesh and the thickness.", "The moments are sizes, for each element's outermost atoms, however deep those lie. Each is within a sphere whose radius is about 0.4 of its atom's shortest bond, so a change in that bond at the face changes the value by that alone.", "The cut isn't flat, but goes round some atoms.", "The cut breaks 18.6 Ag–F (2.25 to 2.54 Å) and 7.4 Zn–F (2.02 Å) bonds per nm², for the two new faces together.", "The slab's two sides differ, so its energy and stress are their means, and any pair of numbers is in the order of the terminations.", "The slab is bare and stoichiometric. A learned potential (PET-OMat) chose its cut and starting positions, from which r²SCAN relaxed it, with its middle held. A reconstruction may have been missed, and no other thickness was tried.", "The remaining notes are on the crystal's structure and ground state.", "Without a U, r²SCAN can turn an insulating oxide or halide with moments into a metal.", "r²SCAN can give a metal moments that are too large, or that the real one lacks, and can choose the wrong order."], "caution": "Some of these results are doubtful; see the notes after them.", "values": {"mean_surface_energy_J_per_m2": 0.63, "work_function_eV": [6.47, 6.93], "mean_tensile_surface_stress_averaged_over_directions_N_per_m": 0.4, "outer_atoms_move_out_from_slab_middle_A": [{"Ag": -0.83}, {"F": -0.26}], "moment_within_spheres_of_topmost_atoms_μB": [{"Ag": 0.42}, {"Ag": 0.27}], "their_moment_within_spheres_in_the_crystal_μB": [{"Ag": 0.33}, {"Ag": 0.33}]}, "structure": {"origin_choice": 2, "cell": {"a": 10.372}, "sites": [["Ag", "16c", 0, 0, 0], ["Zn", "16d", 0.5, 0.5, 0.5], ["F", "8a", 0.125, 0.125, 0.125], ["F", "48f", 0.4193, 0.125, 0.125]], "relaxed_in": "r²SCAN", "starting_structure": "a calculated one from the Alexandria database", "slab": {"atoms": 44, "thickness_A": 10.4, "surface_cell": {"a": 7.33, "b": 7.33, "gamma": 90.0}}}, "ground_state": {"method": "r²SCAN", "program": "dft", "energy_above_hull_meV_per_atom": 11, "magnetic_order": "ferromagnetic"}, "notes_on_the_results": {"notes": ["Relaxing moves F atoms by up to 1.2 Å, so the values are of a face that has rearranged, and may no longer end as it was cut.", "Another cut of this face gives 0.69 J/m², as the mean of its two sides.", "The remaining notes are on the crystal's structure and ground state.", "The Ag ions lie on a symmetry axis and, by a rough count from the net moment, may have their d level partly filled, and no run started from a Jahn–Teller distortion that alternates from ion to ion. So r²SCAN could have missed a gap that needs such a distortion, or an order of the orbitals or charges.", "The ground state's Fermi level lies about 0.2 eV below a gap of about 2.7 eV, with 2 holes between them for every 22 atoms."]}, "run_times": {"this_property": ["The learned potential PET-OMat, first guess at the structure, which DFT may not use (22 atoms): 8 s on 4 vCPUs (AMD EPYC).", "The learned potential PET-OMat, screening and relaxations of candidate slabs, 4 runs: from 2.6 min (at most 96 atoms, 1 face) to 3.5 min (at most 96 atoms, 4 faces) on 16 vCPUs, summing to 13 min.", "r²SCAN relaxation in a fixed cell, 5 runs (spin-polarised, cell with vacuum): from 45 s (44 atoms, 25 k-points, 5 steps) to 4.3 min (66 atoms, 20 k-points, 6 steps) on 16 vCPUs (AMD EPYC), summing to 13 min.", "r²SCAN single point, 8 runs (spin-polarised): from 48 s (44 atoms, 64 k-points, cell with vacuum) to 4.3 min (66 atoms, 48 k-points, cell with vacuum) on 16 vCPUs, summing to 20 min.", "Together these used 12 vCPU-hours.", "These runs were for 5 cuts of its faces together."]}}